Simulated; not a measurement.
{"formula": "ScFe4Al", "space_group": "F-43m", "property": "surface energy and work function", "of": {"face": "(1 1 1)", "terminations": ["half a plane of Fe, with Sc at 0.50 Å beneath it as cut", "half a plane of Fe, with Al at 0.50 Å beneath it as cut"]}, "method": {"name": "r²SCAN on a slab", "program": "dft", "known_error": "In our r²SCAN tests on four faces of Fe and Ni, work functions were 0.25 to 1.0 eV too low, and Fe's mean surface energy matched measurement; other magnets' are untested."}, "notes": ["The slab was started in the crystal's magnetic order, and no other was tried at the face.", "The surface stress is rough: in our test on one face of a metal, it went from 0.8 to 1.9 N/m with the mesh and the thickness.", "The moments are sizes, for each element's outermost atoms, however deep those lie. Each is within a sphere whose radius is about 0.4 of its atom's shortest bond, so a change in that bond at the face changes the value by that alone.", "The cut leaves half of one plane on each side, and a face that ends in a whole plane can have very different values.", "The cut breaks 21.8 Fe–Al (2.86 Å), 21.8 Sc–Fe (2.86 Å), 14.5 Fe–Fe (2.44 Å) and 14.5 Sc–Al (2.99 Å) bonds per nm², for the two new faces together.", "The slab's two sides differ, so its energy and stress are their means, and any pair of numbers is in the order of the terminations.", "The slab is bare and stoichiometric. A learned potential (PET-OMat) chose its cut and starting positions, from which r²SCAN relaxed it, with its middle held. A reconstruction may have been missed, and no other thickness was tried.", "The remaining notes are on the crystal's structure and ground state.", "r²SCAN puts the magnetic metals Cr, Fe and Co too low in energy beside many of their compounds, so one that has been made can seem unstable, most of all where that element is among its competing phases.", "r²SCAN can give a metal moments that are too large, or that the real one lacks, and can choose the wrong order."], "values": {"mean_surface_energy_J_per_m2": 2.05, "work_function_eV": [3.11, 4.02], "mean_tensile_surface_stress_averaged_over_directions_N_per_m": 1.3, "outer_atoms_move_out_from_slab_middle_A": [{"Fe": -0.09}, {"Fe": -0.08}], "moment_within_spheres_of_topmost_atoms_μB": [{"Fe": 2.83, "Sc": 0.47}, {"Fe": 2.91, "Sc": 0.47}], "their_moment_within_spheres_in_the_crystal_μB": [{"Fe": 2.46, "Sc": 0.46}, {"Fe": 2.46, "Sc": 0.46}]}, "structure": {"cell": {"a": 6.909}, "sites": [["Sc", "4a", 0, 0, 0], ["Fe", "16e", 0.6251, 0.6251, 0.6251], ["Al", "4c", 0.25, 0.25, 0.25]], "relaxed_in": "r²SCAN", "starting_structure": "a calculated one from the Alexandria database", "slab": {"atoms": 36, "thickness_A": 12.0, "surface_cell": {"a": 4.89, "b": 8.46, "gamma": 90.0}}}, "ground_state": {"method": "r²SCAN", "program": "dft", "energy_above_hull_meV_per_atom": 68, "magnetic_order": "ferromagnetic"}, "notes_on_the_results": {"notes": ["Another cut of this face gives 2.03 J/m², as the mean of its two sides."]}, "run_times": {"this_property": ["The learned potential PET-OMat, first guess at the structure, which DFT may not use (6 atoms): 11 s on 4 vCPUs (AMD EPYC).", "The learned potential PET-OMat, screening and relaxations of candidate slabs, 4 runs (at most 96 atoms): from 26 s (1 face) to 3.3 min (7 faces) on 16 vCPUs, summing to 4.7 min.", "r²SCAN relaxation in a fixed cell, 7 runs (spin-polarised, cell with vacuum): from 34 s (18 atoms, 64 k-points, 4 steps) to 6.1 min (60 atoms, 24 k-points, 5 steps) on 16 vCPUs (Intel Xeon), summing to 24 min.", "r²SCAN single point, 12 runs (spin-polarised): from 51 s (18 atoms, 144 k-points, cell with vacuum) to 8.4 min (60 atoms, 48 k-points, cell with vacuum) on 16 vCPUs (Intel Xeon), summing to 35 min.", "r²SCAN single point, 2 runs (6 atoms, spin-polarised): 3.8 min (2,448 k-points) and 4.2 min (2,736 k-points) on 4 vCPUs (Intel Xeon).", "Together these used 17 vCPU-hours.", "These runs were for 7 cuts of its faces together."]}}